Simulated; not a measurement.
{"formula": "La3RuZn", "space_group": "P-1", "property": "electric field gradients and quadrupole couplings", "method": {"name": "r²SCAN", "program": "dft", "known_error": "In our tests on 74 crystals, 83 quadrupole couplings of various elements lay typically 10% from the measured ones, and within 25% four times in five, though small ones can be far off."}, "notes": ["The gradients are for atoms at rest. Vzz is the tensor's principal value of largest size. A coupling is the size of eQVzz/h, for the isotope's tabulated quadrupole moment Q (Stone, IAEA, INDC(NDS)-0833, 2021). A site's number counts its element's sites in the structure's order."], "caution": "Some of these results are doubtful; see the notes after them.", "values": {"sites": {"La1": {"Vzz_1e21_V_per_m2": 8.69, "asymmetry": 0.32, "Vzz_axis": "at 24° to its shortest bond (to Ru)", "isotope": "139La", "quadrupole_coupling_size_MHz": 43.3, "highest_NQR_line_MHz": 9.18}, "La2": {"Vzz_1e21_V_per_m2": -4.67, "asymmetry": 0.71, "Vzz_axis": "at 64° to its shortest bond (to Ru)", "isotope": "139La", "quadrupole_coupling_size_MHz": 23.2, "highest_NQR_line_MHz": 4.71}, "La3": {"Vzz_1e21_V_per_m2": 9.65, "asymmetry": 0.92, "Vzz_axis": "towards a neighbouring Ru", "isotope": "139La", "quadrupole_coupling_size_MHz": 48.1, "highest_NQR_line_MHz": 9.37}, "Ru": {"Vzz_1e21_V_per_m2": -11.4, "asymmetry": 0.64, "isotope": "101Ru", "quadrupole_coupling_size_MHz": 126, "highest_NQR_line_MHz": 35.5}, "Zn": {"Vzz_1e21_V_per_m2": -1.24, "asymmetry": 0.81, "isotope": "67Zn", "quadrupole_coupling_size_MHz": 3.65, "highest_NQR_line_MHz": 0.997}}}, "structure": {"cell": {"a": 5.808, "b": 6.777, "c": 8.707, "alpha": 99.93, "beta": 104.72, "gamma": 115.35}, "sites": [["La", "2i", 0.0493, 0.1874, 0.3346], ["La", "2i", 0.275, 0.8336, 0.1116], ["La", "2i", 0.3636, 0.4756, 0.7629], ["Ru", "2i", 0.2355, 0.1606, 0.9632], ["Zn", "2i", 0.3673, 0.7769, 0.4833]], "relaxed_in": "r²SCAN", "starting_structure": "a calculated one from the Alexandria database"}, "ground_state": {"method": "r²SCAN", "program": "dft", "energy_above_hull_meV_per_atom": 47, "magnetic_order": "none"}, "notes_on_the_results": {"notes": ["At Ru and Zn, a coarser mesh of k-points may change the gradient by up to a quarter, or by 0.04 × 10²¹ V/m² where it is small.", "Where the asymmetry is near 1, Vzz's sign and axis say little."]}, "run_times": {"this_property": ["r²SCAN single point with electric field gradients, 2 runs (10 atoms): 48 s (770 k-points) and 60 s (1,456 k-points) on 16 vCPUs (AMD EPYC)."]}}